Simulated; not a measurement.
{"formula": "In3S4", "space_group": "Fd-3m", "property": "orbital make-up of the electronic states", "method": {"name": "r²SCAN, with Löwdin's projections of the states", "program": "our DFT code", "known_error": "In our tests on 61 crystals, our DFT code and VASP agreed within 0.05 eV on a centre and 1 point on a share nine times in ten, but another choice of orbitals often changes a share by 10 to 60% of itself, and typically moves a centre by 0.1 eV, or by 0.3 for an early metal's d and 0.7 for a metal's p."}, "notes": ["Our DFT code projects the states on free atoms' orbitals, made orthogonal by Löwdin's method, and our own script averages over energy, so counts and shares are approximate.", "A shell's centre is the mean energy of the middle 80% of its filled states, over all its element's atoms, and its marks are the means around their 10% and 90% points. Its count includes its share of the bonds, so a formally empty shell has one too.", "Energies are from the Fermi level, and states are counted down to −17 eV. A shell may have gaps between its marks, so its centre is a mean and needn't be a level. Weight in a distant band can pull a mark far out, and the centre too.", "Densities of states are of both spins, and are converged to about 5%, except beside narrow peaks and in dips. Those at the Fermi level are averaged over about 0.1 eV, so beside a steep edge they take in its tail.", "The rest of the states lies in shells that aren't named, such as most elements' outer s, or in no orbital, as between the atoms.", "These states are calculated without spin–orbit coupling, which would split In 5p.", "The remaining notes are on the crystal's structure and ground state.", "A real form can lie above another if it is made at high pressure or temperature. DFT can also misrank two forms, as r²SCAN puts rutile above anatase, and hcp Co above bcc."], "caution": "The crystal's structure or ground state is in some doubt; see the notes after the results.", "values": {"filled_shells": {"In 5s": {"electrons_per_atom": 1.1, "centre_eV": -7.07, "lower_mark_eV": -12.9, "upper_mark_eV": -1.5}, "In 5p": {"electrons_per_atom": 1.5, "centre_eV": null, "lower_mark_eV": null, "upper_mark_eV": -3.4}, "S 3p": {"electrons_per_atom": 4.6, "centre_eV": -4.52, "lower_mark_eV": -7.3, "upper_mark_eV": -2.9}}, "states_at_the_fermi_level_per_eV_per_atom": 0.32, "mean_states_per_eV_per_atom_in_ranges_from_the_fermi_level": {"−1.5 to 0 eV": 0.095, "−0.3 to 0 eV": 0.26, "0 to 0.3 eV": 0.4, "0 to 1.5 eV": 0.45}, "shares_at_the_fermi_level_percent": {"In 5s": 41, "S 3p": 29, "In 5p": 16, "the rest": 13}, "states_at_the_fermi_level_per_eV_per_atom_of_its_element": {"In 5s": 0.31, "In 5p": 0.12, "S 3p": 0.16}}, "structure": {"origin_choice": 2, "cell": {"a": 11.048}, "sites": [["In", "8a", 0.125, 0.125, 0.125], ["In", "16d", 0.5, 0.5, 0.5], ["S", "32e", 0.2584, 0.2584, 0.2584]], "relaxed_in": "r²SCAN", "starting_structure": "a calculated one from the Materials Project"}, "ground_state": {"method": "r²SCAN", "program": "our DFT code", "energy_above_hull_meV_per_atom": 74, "magnetic_order": "none"}, "notes_on_the_results": {"notes": ["Part of In 5p lies far down, among the s bands, which pull its lower mark down to −14.8 eV, and can pull its centre too, which comes out at −7.49 eV, so neither is given as a value.", "Within 1.5 eV of the Fermi level the density of states, per eV and atom and averaged over about 0.1 eV, is highest (0.70) at +0.55 eV. It stays above half of that from +0.03 to +1.08 eV. Within 1.5 eV of the Fermi level it is lowest (0.006) at the lower end of that range.", "The remaining notes are on the crystal's structure and ground state.", "Another structure of this formula, one from Alexandria in space group R-3m, lies 17 meV per atom below the crystal."]}, "run_times": {"this_property": ["Our DFT code, r²SCAN single point with density of states (14 atoms, 6×6×6 k-mesh, 11×11×11 k-mesh for the density of states): 10 s on 16 vCPUs (AMD EPYC)."]}}